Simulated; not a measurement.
{"formula": "K2ZnCl4", "space_group": "Pna2_1", "property": "electric field gradients and quadrupole couplings", "method": {"name": "r²SCAN+rVV10", "program": "dft", "known_error": "In our tests on 74 crystals, 83 quadrupole couplings of various elements lay typically 10% from the measured ones, and within 25% four times in five, though small ones can be far off."}, "notes": ["The gradients are for atoms at rest. Vzz is the tensor's principal value of largest size. A coupling is the size of eQVzz/h, for the isotope's tabulated quadrupole moment Q (Stone, IAEA, INDC(NDS)-0833, 2021). A site's number counts its element's sites in the structure's order.", "The remaining notes are on the crystal's structure and ground state.", "The gap of a halide in r²SCAN+rVV10 is typically 25 to 35% too narrow, by our tests."], "caution": "Some of these results are doubtful; see the notes after them.", "values": {"sites": {"K1": {"Vzz_1e21_V_per_m2": 1.33, "asymmetry": 0.82, "isotope": "39K", "quadrupole_coupling_size_MHz": 1.93, "highest_NQR_line_MHz": 1.07}, "K2": {"Vzz_1e21_V_per_m2": -0.84, "asymmetry": 0.3, "isotope": "39K", "quadrupole_coupling_size_MHz": 1.23, "highest_NQR_line_MHz": 0.625}, "Zn": {"Vzz_1e21_V_per_m2": -1.5, "asymmetry": 0.57, "isotope": "67Zn", "quadrupole_coupling_size_MHz": 4.42, "highest_NQR_line_MHz": 1.26}, "Cl1": {"Vzz_1e21_V_per_m2": 11.1, "asymmetry": 0.01, "Vzz_axis": "along a (towards a neighbouring Zn)", "isotope": "35Cl", "quadrupole_coupling_size_MHz": 21.9, "highest_NQR_line_MHz": 11.0}, "Cl2": {"Vzz_1e21_V_per_m2": 9.16, "asymmetry": 0.17, "Vzz_axis": "towards a neighbouring Zn", "isotope": "35Cl", "quadrupole_coupling_size_MHz": 18.1, "highest_NQR_line_MHz": 9.09}, "Cl3": {"Vzz_1e21_V_per_m2": 9.18, "asymmetry": 0.05, "Vzz_axis": "towards a neighbouring Zn", "isotope": "35Cl", "quadrupole_coupling_size_MHz": 18.1, "highest_NQR_line_MHz": 9.07}, "Cl4": {"Vzz_1e21_V_per_m2": 9.27, "asymmetry": 0.17, "Vzz_axis": "towards a neighbouring Zn", "isotope": "35Cl", "quadrupole_coupling_size_MHz": 18.3, "highest_NQR_line_MHz": 9.2}}}, "structure": {"cell": {"a": 8.83, "b": 12.405, "c": 7.012}, "sites": [["K", "4a", 0.0192, 0.1787, 0], ["K", "4a", 0.1156, 0.4304, 0.4989], ["Zn", "4a", 0.2162, 0.0746, 0.4978], ["Cl", "4a", 0.0362, 0.9205, 0.9932], ["Cl", "4a", 0.1766, 0.6534, 0.7417], ["Cl", "4a", 0.1861, 0.4051, 0.9982], ["Cl", "4a", 0.1785, 0.6542, 0.2541]], "relaxed_in": "r²SCAN+rVV10", "starting_structure": "a calculated one from the Materials Project"}, "ground_state": {"method": "r²SCAN+rVV10", "program": "dft", "energy_above_hull_meV_per_atom": 8, "magnetic_order": "none"}, "notes_on_the_results": {"notes": ["By Löwdin's projections, Cl1's p orbital along the axis of Vzz holds 1.81 electrons, and the two across it 1.96 each on average; Cl3's p orbital along the axis of Vzz holds 1.83 electrons, and the two across it 1.95 each on average; Cl4's p orbital along the axis of Vzz holds 1.82 electrons, and the two across it 1.95 each on average. These counts move charge from anions to cations, so they compare only between sites with like neighbours, and to about 0.03 electron. In our tests an imbalance of under 0.2 electron followed the gradient poorly.", "Where the asymmetry is near 1, Vzz's sign and axis say little.", "The remaining notes are on the crystal's structure and ground state.", "The crystal's structure is within 0.1 Å of space group Pnma.", "The crystal lies 8 meV per atom above another structure of this formula, in space group Pna2_1."]}, "run_times": {"this_property": ["r²SCAN+rVV10 single point with electric field gradients (28 atoms, 48 k-points): 28 s on 16 vCPUs (AMD EPYC).", "r²SCAN+rVV10 single point (28 atoms, 48 k-points): 41 s on 16 vCPUs (AMD EPYC).", "Together these used 18 vCPU-minutes."]}}